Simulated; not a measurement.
{"formula": "Sn2Se3S", "space_group": "R-3m", "property": "band gap", "method": {"name": "HSE06, without phonons or spin–orbit coupling, but for the values that name the coupling", "program": "dft", "known_error": "In our tests on 150 semiconductors to which it gave 1 to 4 eV, HSE06 missed the measured gap by 0.3 eV on average, and was up to about 1 eV too narrow in ionic ones."}, "notes": ["HSE06's band edges were sought on its k-mesh, at points where the ground state's bands lie at or near their edges, and where its own levels pointed to a narrower gap. So a place that symmetry doesn't fix is usually taken from those bands, and is only rough.", "The change that spin–orbit coupling makes to the gap is from HSE06 made self-consistent with it.", "Coordinates of k are in the reciprocal axes of the conventional cell."], "values": {"band_gap_eV": 1.04, "gap_type": "indirect", "valence_top_at": "near k = (0.31, 0, 1.03)", "conduction_bottom_at": "Γ", "least_direct_gap_eV": 1.14, "least_direct_gap_at": "Γ", "band_gap_with_spin_orbit_eV": 1.02, "gap_type_with_spin_orbit": "direct, or nearly so", "least_direct_gap_with_spin_orbit_eV": 1.02}, "structure": {"cell": {"a": 7.565, "c": 18.845}, "sites": [["Sn", "3a", 0, 0, 0], ["Sn", "9e", 0.5, 0, 0], ["Se", "18h", 0.166, 0.834, 0.0843], ["S", "6c", 0, 0, 0.2582]], "relaxed_in": "r²SCAN+rVV10", "starting_structure": "a calculated one from the Alexandria database"}, "ground_state": {"method": "r²SCAN+rVV10", "program": "dft", "energy_above_hull_meV_per_atom": 10, "band_gap_eV": 0.62, "band_gap_with_spin_orbit_eV": 0.63, "magnetic_order": "none"}, "run_times": {"this_property": ["HSE06 single point with band energies, 2 runs (12 atoms, bands at 2 k-points): 22 s (16 k-points) and 33 s (4×4×4 k-mesh) on 16 vCPUs.", "HSE06+SOC single point with band energies (12 atoms, 16 k-points, bands at 2 k-points): 1.9 min on 32 vCPUs (Intel Xeon).", "Together these used 76 vCPU-minutes."]}}